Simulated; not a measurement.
{"formula": "Cs4PbCl6", "space_group": "R-3c", "property": "large polarons", "method": {"name": "r²SCAN+rVV10, by Fröhlich's model and Feynman's solution of it, from the band masses, the Born charges and the vibrations at Γ, with the response to a field in r²SCAN", "program": "dft", "known_error": "In our tests on six simple semiconductors and halides, the electrons' coupling lay within 20% of the value that follows from measurements in five (listed by Devreese, arXiv:cond-mat/0004497) and was half of it in CuCl (whose measured phonon we took from memory), and holes, edges of d or f bands and compounds of Pb, Bi or Po weren't tested."}, "notes": ["Spin–orbit coupling is left out. Where an edge is made of the levels of Pb, other than s levels, it can change that carrier's mass severalfold, and the other values change with the mass.", "Masses are in electron masses, at the polar phonons' energy from each band edge, and α is the Fröhlich coupling. The model leaves out short-range forces, which can trap a carrier whatever its α.", "Here k is in the reciprocal vectors of the cell that is given.", "The remaining notes are on the crystal's structure and ground state.", "Without spin–orbit coupling, the gap in r²SCAN+rVV10 of a halide of Tl or Pb is typically about 10% too narrow.", "With spin–orbit coupling a gap in r²SCAN+rVV10 is usually too narrow, so it needn't be nearer the real one than the gap without."], "structure": {"cell": {"a": 13.037, "c": 16.576}, "sites": [["Cs", "6a", 0, 0, 0.25], ["Cs", "18e", 0.3738, 0, 0.25], ["Pb", "6b", 0, 0, 0], ["Cl", "36f", 0.0278, 0.1928, 0.3986]], "relaxed_in": "r²SCAN+rVV10", "starting_structure": "a calculated one from the Materials Project"}, "values": {"electron_frohlich_coupling": 5.63, "electron_polaron_binding_meV": null, "electron_polaron_mass_m_e": null, "hole_frohlich_coupling": 14.7, "hole_polaron_binding_meV": null, "hole_polaron_mass_m_e": null, "mean_longitudinal_polar_phonon_meV": 21}, "ground_state": {"method": "r²SCAN+rVV10", "program": "dft", "energy_above_hull_meV_per_atom": 0, "magnetic_order": "none"}, "notes_on_the_results": {"notes": ["ε∞ is 2.76 and ε₀ is 7.12, and 1/ε∞ − 1/ε₀, as a mean over directions, is 0.222. The longitudinal polar modes that screen most lie between 18 and 23 meV.", "Electrons, at Γ: the conductivity mass is 0.98, and α uses ⟨√m⟩² = 0.99. Summed over the polar modes, α is 5.63, and with a mean phonon of 21 meV the length √(ħ/2mω) is 13.5 Å. The polaron is bound by 132 meV, and its mass is 5.4. The polaron's binding and mass count as no value, since so strongly coupled a carrier may well trap itself and hop, which a large polaron's model doesn't describe.", "Holes, at a point near k = (0, 0, 1.3): the conductivity mass is 6.0, and α uses ⟨√m⟩² = 6.7, over 2 bands. Summed over the polar modes, α is 14.68, and with a mean phonon of 21 meV the length √(ħ/2mω) is 5.2 Å. The polaron is bound by 547 meV, and its mass is 7600. With the band's anisotropy, the coupling is taken to add to the polaron's mass as α = 16.65 would in a round band. The bands' mixing, which is left out, would make the polaron heavier. By direction and band, the masses run from about 2.6 to 16 or more, so one mass stands for them only roughly. The polaron's binding and mass count as no value, since so strongly coupled a carrier may well trap itself and hop, which a large polaron's model doesn't describe. At Γ the valence bands are within 0.03 eV of this edge, which a parabola with that conductivity mass wouldn't be, so the holes' values are rough."]}, "run_times": {"this_property": ["r²SCAN+rVV10 finite-difference Γ-point phonons with their ground state (22 atoms, 3×3×3 k-mesh): 1.9 min on 16 vCPUs (AMD EPYC).", "r²SCAN DFPT permittivity and Born charges with their ground state (22 atoms, 3×3×3 k-mesh, further k-points of its own for the field's response): 20 s on 16 vCPUs (AMD EPYC).", "r²SCAN+rVV10 single point with band energies, 2 runs (22 atoms, 3×3×3 k-mesh): 26 s (bands at 56 k-points) and 33 s (bands at 71 k-points) on 16 vCPUs (AMD EPYC).", "r²SCAN+rVV10 single point with band energies (22 atoms, 3×3×3 k-mesh, bands at 1 k-point): 18 s on 4 vCPUs (AMD EPYC).", "Together these used 52 vCPU-minutes."]}}